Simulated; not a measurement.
{"formula": "LaY2Mg", "space_group": "P4mm", "property": "orbital make-up of the electronic states", "method": {"name": "r²SCAN, with Löwdin's projections of the states", "program": "our DFT code", "known_error": "In our tests on 61 crystals, our DFT code and VASP agreed within 0.05 eV on a centre and 1 point on a share nine times in ten, but another choice of orbitals often changes a share by 10 to 60% of itself, and typically moves a centre by 0.1 eV, or by 0.3 for an early metal's d and 0.7 for a metal's p."}, "notes": ["Our DFT code projects the states on free atoms' orbitals, made orthogonal by Löwdin's method, and our own script averages over energy, so counts and shares are approximate.", "A shell's centre is the mean energy of the middle 80% of its filled states, over all its element's atoms, and its marks are the means around their 10% and 90% points. Its count includes its share of the bonds, so a formally empty shell has one too.", "Energies are from the Fermi level, and states are counted down to −12 eV, or −17 for La 5d and Y 4d. A shell may have gaps between its marks, so its centre is a mean and needn't be a level. Weight in a distant band can pull a mark far out, and the centre too.", "Densities of states are of both spins, and are converged to about 5%, except beside narrow peaks and in dips. Those at the Fermi level are averaged over about 0.1 eV, so beside a steep edge they take in its tail.", "The rest of the states lies in shells that aren't named, such as most elements' outer s, or in no orbital, as between the atoms. Most metals' empty p shells aren't projected on, so their neighbours' counts and shares take in part of that weight.", "The d shells of La and Y are wide enough to take in part of the neighbours' states, so their weight in the filled states and at the Fermi level can be too high.", "The f shell of La is empty in the free atom, so its count is mixed in from other states, and its weight in the filled states and at the Fermi level depends much on the projection.", "The remaining notes are on the crystal's structure and ground state.", "r²SCAN can give a metal moments that are too large, or that the real one lacks, and can choose the wrong order."], "values": {"filled_shells": {"La 5d": {"electrons_per_atom": 2.6, "centre_eV": -1.04, "lower_mark_eV": -2.5, "upper_mark_eV": -0.2}, "La 4f": {"electrons_per_atom": 0.1, "centre_eV": -0.59, "lower_mark_eV": -1.6, "upper_mark_eV": -0.1}, "Y 4d": {"electrons_per_atom": 2.1, "centre_eV": -0.92, "lower_mark_eV": -2.2, "upper_mark_eV": -0.2}}, "states_at_the_fermi_level_per_eV_per_atom": 0.79, "mean_states_per_eV_per_atom_in_ranges_from_the_fermi_level": {"−1.5 to 0 eV": 1.08, "−0.3 to 0 eV": 1.08, "0 to 0.3 eV": 0.86, "0 to 1.5 eV": 1.18}, "shares_at_the_fermi_level_percent": {"Y 4d": 52, "La 5d": 28, "La 4f": 3, "the rest": 17}, "states_at_the_fermi_level_per_eV_per_atom_of_its_element": {"La 5d": 0.89, "La 4f": 0.091, "Y 4d": 0.82}}, "structure": {"cell": {"a": 3.754, "c": 9.184}, "sites": [["La", "1a", 0, 0, 0], ["Y", "1a", 0, 0, 0.4568], ["Y", "1b", 0.5, 0.5, 0.7193], ["Mg", "1b", 0.5, 0.5, 0.243]], "relaxed_in": "r²SCAN", "starting_structure": "a calculated one from the Alexandria database"}, "ground_state": {"method": "r²SCAN", "program": "our DFT code", "energy_above_hull_meV_per_atom": 33, "magnetic_order": "antiferromagnetic"}, "notes_on_the_results": {"notes": ["Within 1.5 eV of the Fermi level the density of states, per eV and atom and averaged over about 0.1 eV, is highest (1.90) at the upper end of that range. Within 1.5 eV of the Fermi level it is lowest (0.62) at the lower end of that range."]}, "run_times": {"this_property": ["Our DFT code, r²SCAN single point with density of states (8 atoms, 980 k-points, 1,134-point k-mesh for the density of states, spin-polarised): 9.1 min on 16 vCPUs (Intel Xeon)."]}}